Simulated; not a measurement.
{"formula": "Mg2NiSbO6", "space_group": "P2_1/m", "property": "relaxed structure and formation energy", "method": {"name": "r²SCAN+U (U = 2.4 eV on Ni)", "program": "dft", "known_error": "On oxides and halides with a U in our tests, it missed measured formation enthalpies by 0.03 eV per atom and volumes by 1% on average. Its competing phases and elements may have used one too. Put on one zero, their energies agreed within 0.13 meV per atom in nine of ten, but about one magnetic run in fifty ended in another state."}, "notes": ["A learned potential took the relaxation's first steps, and DFT finished it. No distortion of lower symmetry was looked for, except any that an order of spins or orbitals brings, so the crystal may be unstable against one.", "The values with spin–orbit coupling rest on a further run, with no atom moved and the spins started along c. All the others leave it out.", "The hull is built from a list of measured and predicted phases of these elements, in the same method. Most of those were relaxed by a learned potential and then loosely by DFT, which in a few left the potential's cell as it was.", "The energies of the metals with a U, and of O₂, F₂ and Cl₂, each have a shift that is fitted to measured formation enthalpies.", "A label such as Mg1 counts that element's sites, in the structure's order.", "The formation energy is relative to hcp Mg, Ni's fitted energy, rhombohedral Sb and O₂'s fitted energy.", "Our list of phases has no other structure of this formula, so none was compared.", "The relaxed crystal is itself among the listed phases, one from the Materials Project.", "In our tests on oxides, the gap in r²SCAN with a U missed measured ones by 0.5 eV on average, and was about as often too wide as too narrow.", "r²SCAN+U can choose the wrong magnetic order, or give one to a crystal that really has none."], "caution": "Some of these results are doubtful; see the notes after them.", "structure": {"cell": {"a": 5.181, "b": 7.408, "c": 5.278, "beta": 94.21}, "sites": [["Mg", "2e", 0.025, 0.25, 0.5732], ["Mg", "2e", 0.5248, 0.25, 0.0314], ["Ni", "2a", 0, 0, 0], ["Sb", "2d", 0.5, 0, 0.5], ["O", "2e", 0.6329, 0.25, 0.4228], ["O", "2e", 0.8868, 0.25, 0.9276], ["O", "4f", 0.1678, 0.0626, 0.3176], ["O", "4f", 0.3342, 0.0696, 0.804]], "relaxed_in": "r²SCAN+U (U = 2.4 eV on Ni)", "before_relaxation": {"source": "a calculated one from the Alexandria database", "space_group": "P2_1/m", "cell": {"a": 5.268, "b": 7.513, "c": 5.336, "beta": 94.17}, "sites": [["Mg", "2e", 0.023, 0.25, 0.5699], ["Mg", "2e", 0.529, 0.25, 0.0292], ["Ni", "2a", 0, 0, 0], ["Sb", "2d", 0.5, 0, 0.5], ["O", "2e", 0.6329, 0.25, 0.4193], ["O", "2e", 0.8881, 0.25, 0.924], ["O", "4f", 0.1669, 0.062, 0.3216], ["O", "4f", 0.3365, 0.0694, 0.806]]}}, "values": {"formation_energy_eV_per_atom": -1.974, "energy_above_hull_meV_per_atom": 128, "band_gap_eV": 0.26, "gap_is_direct": false, "least_direct_gap_eV": 0.5, "density_g_per_cm3": 5.34, "volume_Å3_per_atom": 10.1, "magnetic_order": "ferromagnetic", "kind_of_order_is_decided_in_this_method": false, "net_moment_μB_per_formula_unit": 1.0, "formation_energy_with_spin_orbit_eV_per_atom": -1.97, "band_gap_with_spin_orbit_eV": 0.26, "dimensions_of_bonding": 3, "is_polar": false, "nearest_neighbours_Å": {"Ni–O": 1.89, "Sb–O": 1.94, "Mg–O": 1.99}, "neighbours": {"Mg1": "8 O at 2.05 to 2.60 Å", "Mg2": "8 O (4 at 1.99 to 2.10 and 4 at 2.61 to 2.84 Å) [2 more O at 3.30 to 3.31 Å]", "Ni": "6 O (2 at 1.89, 2 at 1.97 and 2 at 2.14 Å) [NiO₆ octahedron, uneven bonds, angles 85 to 95°]", "Sb": "6 O (2 at 1.94, 2 at 1.96 and 2 at 2.03 Å) [SbO₆ octahedron, angles 84 to 96°]", "O1": "2 Sb at 2.03 Å and 2 Mg at 2.10 and 2.13 Å", "O2": "2 Ni at 1.97 Å and 2 Mg at 1.99 and 2.05 Å", "O3": "1 Ni at 1.89 Å, 1 Sb at 1.96 Å and 3 Mg (1 at 2.11, 1 at 2.60 and 1 at 2.84 Å)", "O4": "1 Sb at 1.94 Å, 3 Mg (1 at 2.01, 1 at 2.36 and 1 at 2.61 Å) and 1 Ni at 2.14 Å"}, "shortest_distances_of_other_pairs_Å": {"Mg–Ni": 2.93, "Mg–Sb": 3.1, "Mg–Mg": 3.41, "Ni–Sb": 3.56, "Ni–Ni": 3.7, "Sb–Sb": 3.7}, "lowest_mixture_of_other_formulas": [{"formula": "Mg4Ni3O8", "space_group": "I4/mmm", "share_of_atoms": 0.5, "formation_energy_eV_per_atom": -2.152, "structure_is_from": "our own calculations"}, {"formula": "MgSb2O6", "space_group": "P4_2/mnm", "share_of_atoms": 0.4, "formation_energy_eV_per_atom": -2.053, "structure_is_from": "the Materials Project"}, {"formula": "Mg4Sb2O9", "space_group": "P-3c1", "share_of_atoms": 0.083, "formation_energy_eV_per_atom": -2.464, "structure_is_from": "Alexandria"}, {"formula": "O2", "share_of_atoms": 0.017}], "energy_above_that_mixture_meV_per_atom": 128}, "notes_on_the_results": {"notes": ["Another state ties with parallel spins, which are shown by convention.", "Through its 8 O, Mg1 shares faces with 2 Ni, edges with 4 Mg and 4 Sb, and corners with 6 Mg and 2 Ni. Through its 8 O, Mg2 shares faces with 2 Sb, edges with 4 Mg and 4 Ni, and corners with 6 Mg and 2 Sb. Through its 6 O, Ni shares faces with 2 Mg, edges with 4 Mg, and corners with 2 Mg, 2 Ni (Ni–O–Ni 140°) and 4 Sb. Through its 6 O, Sb shares faces with 2 Mg, edges with 4 Mg, and corners with 2 Mg, 4 Ni and 2 Sb (Sb–O–Sb 132°).", "The magnetic order is undecided, since the lowest states are too close to rank with confidence.", "The gap depends on the order: in r²SCAN+U and on the same k-points, another state, with opposed spins and no net moment, has a gap that is 0.07 eV wider.", "Occupations of the d shells' natural orbitals, out of 1 for each spin, with U = 2.4 eV on Ni: Ni, majority 1.00 × 2, 0.99 × 2, 0.66 and minority 1.00 × 2, 0.99, 0.31, 0.19.", "The electrons with a U may settle in several states, and this is the lowest that a search found in this cell.", "The band gap is indirect, from Γ to the zone-boundary point k = (0, 0, 0.5). Both edges of the gap belong to the majority spin. The least direct gap within one spin lies at a point near k = (0.24, 0, 0.44). Here k is in the reciprocal axes of the conventional cell."]}, "run_times": {"relaxation_and_ground_state": ["The learned potential PET-OMat, first guess at the structure, which DFT may not use (20 atoms): 7 s on 4 vCPUs (AMD EPYC).", "r²SCAN+U single point, 7 runs (20 atoms): from 14 s (96 k-points, light settings) to 25 s (36 k-points, spin-polarised) on 4 vCPUs (AMD EPYC), summing to 2.1 min.", "r²SCAN+U single point, 18 runs (spin-polarised): from 8 s (20 atoms, 96 k-points, light settings) to 41 s (40 atoms, 96 k-points) on 16 vCPUs (AMD EPYC), summing to 6.1 min.", "r²SCAN+U search for the lowest filling of the orbitals, 3 runs (20 atoms, 12 k-points, spin-polarised, light settings): 20 to 40 s each on 4 vCPUs (AMD EPYC), summing to 97 s.", "r²SCAN+U relaxation (20 atoms, 96 k-points, spin-polarised, 6 steps): 25 s on 16 vCPUs (AMD EPYC).", "r²SCAN+U single point with band energies, 4 runs (20 atoms, spin-polarised): from 12 s (60 k-points, bands at 19 k-points) to 37 s (192 k-points, bands at 205 k-points) on 16 vCPUs (AMD EPYC), summing to 87 s.", "r²SCAN+U+SOC single point with band energies (20 atoms, 60 k-points, bands at 19 k-points): 2.6 min on 16 vCPUs (AMD EPYC).", "Together these used 3.1 vCPU-hours."]}}